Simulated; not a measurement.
{"formula": "Pa8TiS17", "space_group": "C2/m", "property": "magnetic ground state among collinear orders", "method": {"name": "r²SCAN", "program": "dft", "known_error": "On compounds of Ce, Yb and the actinides in our tests, it told rightly whether a magnet has a net moment or is an antiferromagnet in 29 of 41, and gave moments to 30 of 43 that have no magnetic order. Its competing phases and elements may have used any of our builds. Put on one zero, their energies agreed within 0.13 meV per atom in nine of ten, but about one magnetic run in fifty ended in another state."}, "notes": ["The moments are spins alone, and a site's is that within a sphere whose radius is about 0.4 of its atom's shortest bond.", "A label such as Pa1 counts that element's sites, in the structure's order.", "The values with spin–orbit coupling rest on a further run, with no atom moved and the spins started along c. All the others leave it out.", "The polarisation is averaged over about 0.1 eV.", "Few compounds of Pa have been made, so a missing competing phase is likelier than usual.", "A partly filled 5f shell has several states in r²SCAN, and a calculation can end in one that is up to 0.1 eV per atom above the lowest, with another gap and another ranking of the magnetic orders.", "The moments on protactinium are the spins alone, without the orbital moment, which opposes the spin and is usually as large or larger. The real moments on protactinium, and their order, may be quite different, or they may vanish.", "Without a U, r²SCAN can turn an insulating sulfide or selenide with moments into a metal, as r²SCAN did GaV₄S₈ in our tests, though most such metals had no gap in HSE06 either.", "r²SCAN can give a metal moments that are too large, or that the real one lacks, and can choose the wrong order."], "caution": "Some of these results are doubtful; see the notes after them.", "values": {"magnetic_order": "ferromagnetic", "kind_of_order_is_decided_in_this_method": true, "net_moment_μB_per_formula_unit": 10.0, "magnetisation_T": 0.2, "site_moments_μB": {"Pa1": 0.82, "Pa2": 0.9, "Pa3": 0.97, "Ti": 0.81, "S2": -0.03, "S5": -0.05, "S7": -0.03}, "spin_polarisation_at_fermi_level_percent": 100, "whole_band_gap_of_the_insulating_spin_eV": 1.83, "with_spin_orbit": {"sizes_of_spin_moments_μB": {"Pa": {"from": 0.73, "to": 0.86}, "Ti": 0.83}, "net_spin_moment_μB_per_formula_unit": 9.19}, "without_it_on_the_same_k_points": {"sizes_of_spin_moments_μB": {"Pa": {"from": 0.82, "to": 0.97}, "Ti": 0.81}, "net_spin_moment_μB_per_formula_unit": 10.0}, "list_of_orders": [{"order": "parallel spins", "energy_meV_per_magnetic_atom": 0}, {"order": "spins opposed in none of the Pa3–Ti pairs at 3.94 Å, none of the Pa2–Pa3 pairs at 4.05 Å, none of the Pa1–Pa3 pairs at 4.13 Å, all of the Pa2–Ti pairs at 4.26 Å, none at 4.90 Å, none of the Pa1–Ti pairs at 5.05 Å and all of the Pa1–Pa2 pairs at 5.40 Å", "energy_meV_per_magnetic_atom": 16.0}, {"order": "spins opposed in none of the Pa3–Ti pairs at 3.94 Å, all of the Pa2–Pa3 pairs at 4.05 Å, none of the Pa1–Pa3 pairs at 4.13 Å, all of the Pa2–Ti pairs at 4.26 Å, all at 4.90 Å, none of the Pa1–Ti pairs at 5.05 Å and all of the Pa1–Pa2 pairs at 5.40 Å", "energy_meV_per_magnetic_atom": 19.2}, {"order": "Pa opposed to Ti (spins opposed in all of the Pa3–Ti pairs at 3.94 Å, none of the Pa2–Pa3 pairs at 4.05 Å, none of the Pa1–Pa3 pairs at 4.13 Å, all of the Pa2–Ti pairs at 4.26 Å, all at 4.90 Å, all of the Pa1–Ti pairs at 5.05 Å and none of the Pa1–Pa2 pairs at 5.40 Å) (0.4 μB on Ti)", "energy_meV_per_magnetic_atom": 27}]}, "structure": {"cell": {"a": 13.366, "b": 8.499, "c": 10.469, "beta": 100.99}, "sites": [["Pa", "4i", 0.2031, 0, 0.459], ["Pa", "4i", 0.316, 0, 0.9827], ["Pa", "8j", 0.0588, 0.2419, 0.702], ["Ti", "2a", 0, 0, 0], ["S", "2c", 0, 0, 0.5], ["S", "4i", 0.0605, 0, 0.2301], ["S", "4i", 0.212, 0, 0.7244], ["S", "4i", 0.3028, 0, 0.2472], ["S", "4i", 0.4817, 0, 0.8329], ["S", "8j", 0.1277, 0.3045, 0.466], ["S", "8j", 0.1325, 0.1918, 0.9712]], "relaxed_in": "r²SCAN", "starting_structure": "a guess, made by putting other elements into another crystal's structure, and relaxing or resizing it with learned potentials"}, "ground_state": {"method": "r²SCAN", "program": "dft", "energy_above_hull_meV_per_atom": 0}, "notes_on_the_results": {"notes": ["By their coarse meshes of k-points, the list's energies can be several meV off.", "The pairs that S bridges at over 140° are Pa–S–Ti at 4.90 Å (141°) and 5.05 Å (157°); and Pa–S–Pa at 5.40 to 5.89 Å (149 to 180°).", "This is the lowest state found from 35 collinear starts. The list's distances and energies, per Pa or Ti atom, are from rougher runs with fewer k-points, on the structure relaxed from parallel spins. With the two compared states relaxed and with the full k-points, the best other state lies 15.8 meV per Pa or Ti atom higher. The list leaves out further states, from +26 up.", "It is a half-metal, with its gap in the minority spin. r²SCAN puts the filled 5f levels of protactinium too high and the empty ones too low, which can close a gap, and then makes its magnetic order and spin polarisation unreliable.", "Spin–orbit coupling takes the ground state's density of states at the Fermi level from 0.33 to 0.65 per eV per atom. So large a change may come from a sharp peak, and is then unreliable."]}}